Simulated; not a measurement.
{"title": "First ligand exchange, on Si(100)-(2×1), with one NH₂ and one H on each dimer, and every NH₂ on the same side of the row: SiH₃(NiPr₂) binds at N–H and loses NiPr₂ as HNiPr₂", "sort": "first ligand exchange", "process": "Steps of this sort occur in a precursor's half-cycle of atomic layer deposition. These molecules and this surface are one of many combinations that were calculated for comparison, and need not be a working process.", "equation": "N–H* + SiH₃(NiPr₂) → N–SiH₃* + HNiPr₂", "notation": "A star marks what is bound to the surface. NiPr₂ is diisopropylamido.", "surface": "Si(100)-(2×1), with one NH₂ and one H on each dimer, and every NH₂ on the same side of the row", "molecules": ["SiH₃(NiPr₂), (diisopropylamino)silane (DIPAS)", "HNiPr₂, diisopropylamine"], "series": [{"series": "on several surfaces: SiH₃(NiPr₂) binds at X–H and loses NiPr₂ as HNiPr₂", "what_changes": "the surface", "here": "Si(100)-(2×1), with one NH₂ and one H on each dimer, and every NH₂ on the same side of the row"}], "method": {"slab": "The slab was cut from the bulk crystal, with 7 atomic layers and an H-capped back. The lowest 2 layers and their H are held. The top's arrangement is the lowest in DFT of several that annealing with the learned potential PET-MAD-S proposed. The cell has r²SCAN+rVV10's own lattice constants. For this record DFT relaxed all but the 32 held atoms of the slab's 88 (Si₅₆N₄H₂₈), in a periodic cell of 10.87 by 10.87 Å at 90° (1.18 nm²) that is 30 Å high. Any DFT that went into making the slab beforehand, as for its lattice constants, was done in our DFT code, another plane-wave PAW code.", "dft": "Plane-wave PAW DFT in VASP 6.6.1, with a cutoff of 500 eV, a 2×2 mesh of k-points shifted from Γ by 0.5 and 0.5 of a step, Gaussian smearing of 0.01 eV and a dipole correction. Each gas is one molecule in a box, at the same cutoff. The PAW datasets are VASP's C_GW_new, H_GW, N_GW_new and Si, whose projectors are applied in real space on slabs. Structures were converged on r²SCAN+rVV10's own forces, to 0.03 eV/Å unless a doubt says otherwise, by our optimiser, in which a learned potential only chooses the next point, or for some of this step's minima by a preconditioned L-BFGS on DFT's forces alone. Each energy is then a single point from a fresh start, with its total moment held at a whole number. Where a closed shell on a slab had orbitals that polarise easily, or a narrow gap, a start with opposed moments was tried too, and a triplet if that won, if the gap was narrow or, in r²SCAN+rVV10, if one atom had filled and empty levels close together. A molecule with a small gap was tried at other total moments. Other methods began from r²SCAN+rVV10's moments, and on a slab kept an open shell's total. The lowest state is given, and that search can miss a lower one. The values in HSE06-D3(BJ), rev-vdW-DF2 and RPBE are such single points on r²SCAN+rVV10's structures, and not those methods' own minima or saddles. RPBE has no dispersion term, so can put a state that dispersion binds, as it does a large adsorbed molecule, far too high. Short launches in RPBE start each run, seed its spins, and print the charges of r²SCAN+rVV10's orbitals, which they then hold still. Their energies and forces, of which VASP can warn, aren't used.", "search": "Paths were searched with the potential PET-MAD (PET-MAD-S 1.6, learned from r²SCAN without spin), with D3(BJ) added. From 1 choice of reacting atoms it relaxed 275 poses with the bonds half made, tried to climb from 33 of them to saddles, and drove the bonds from 20 other starts, and found 53 paths, repeats included. A second learned potential made 143 further searches for saddles and relaxed 200 poses of the adsorbed gas. 8 of the lowest paths were then tried in DFT. The record gives one that runs downhill from the gas if there is one, and otherwise the lowest, preferring those without side reactions. Each saddle has a negative curvature in DFT, and was followed down on both sides. A lower path, or another reaction altogether, may exist. Any barrier between the gas and the path's start wasn't searched for in DFT.", "clusters": "A value “on a cluster” is the slab's in HSE06-D3(BJ), plus the named method's less HSE06-D3(BJ)'s on C6H27N3Si4, which is cut from each structure around the reacting atoms, with H on its 6 cut bonds. A gas is its own cluster. Those runs are PySCF's, all-electron and scalar-relativistic (X2C), with density fitting and no counterpoise correction. The functionals are in x2c-TZVPPall with added diffuse functions, and the VV10 and rVV10 terms are evaluated on densities that were converged without them. Whatever the cluster leaves out, such as most of a molecule's binding by dispersion, stays the hybrid's. As a test of the cut, the change from r²SCAN+rVV10 to HSE06-D3(BJ) in the reaction energy differs by 0.07 eV between cluster and slab, or 26% of that value. In six other cases, ωB97M-V's values on a cluster lay a mean 0.07 eV (6%) from its values on the whole slab in our DFT code, mostly binding more, and 0.19 eV (25%) for one adsorption.", "zero_point_terms": "They are harmonic, from the vibrations of 13 atoms at and around the reacting bonds, with all the others held. Each is for r²SCAN+rVV10's own states, and needn't suit a method whose value is between others. None is given for a value whose free molecule isn't wholly among those atoms. DFT's are from central differences of 0.03 Å, which soften the turning of an X–H, so that a free H₂'s or HF's reads up to about 200i cm⁻¹. "}, "known_errors": ["This sort of step missed our check against measurements. Against 4 measured apparent activation energies, of silanes with silica's OH and of water with Al–CH₃, with zero-point terms added, r²SCAN+rVV10 was off by 0.27 eV on average (31% of their mean size), and too low in 2. On the same structures the error was 0.26 eV (30%) in HSE06-D3(BJ), 0.28 eV (33%) in rev-vdW-DF2, 0.48 eV (56%) in RPBE. Of 5 differences over 0.3 eV between those cases, r²SCAN+rVV10 had the right sign in 3, and was off by 0.45 eV (55%) on average. One reference was measured in supercritical CO₂, and one is our slope through two measured rates. No barrier of a metal precursor, or on a nitride, was checked. As a rough test of energies, one molecule's ligand exchanges in r²SCAN+rVV10 released this share of a whole cycle's measured heat, which includes the film's condensation: 72% for Al₂O₃. These checks, and any counts of repeated searches, are from calculations in our DFT code, another code. On our DFT code's structures for 81 cases, VASP's barriers and energies differed from that code's by a mean 0.016 eV in r²SCAN+rVV10 (1.4% of their mean size), by 0.009 eV or less in HSE06-D3(BJ) and RPBE (under 1%), and by 0.031 eV in rev-vdW-DF2 (3%). In the 38 quickest of 64 cases that were repeated whole, r²SCAN+rVV10's values differed by a median 0.013 eV (1%). But three of those searches ended with another path or site, and had values up to fourfold, or 1.5 eV, apart.", "In 97 random steps of this kind, searched with one potential, a second search with twice the tries found a path more than 0.1 eV lower, or one with no barrier, in 16, where barriers averaged 0.9 eV. Three slower ones hadn't ended, and neither search can find a mechanism that wasn't among its routes.", "In our DFT code, a finer k-mesh moved barriers and reaction energies by under 0.01 eV on average (under 1%), and by 0.17 eV at most.", "Energies are electronic ones, extrapolated to no smearing, with no zero-point, thermal or entropy terms and no spin–orbit coupling. They hold for this slab and coverage, and the slab's size wasn't varied for this case."], "reacting_bonds": {"site_and_mechanism": "at an NH₂ bonded to one Si, with that group's own hydrogen", "bonds_to_form": ["H87–N96", "Si89–N86"], "bonds_to_break": ["N86–H87"], "bonds_free_to_break_or_stay": ["Si89–N96"]}, "outcome": "Two saddles were found on the path.", "values": [{"quantity": "barrier", "definition": "The energy of saddle 1 less that of the adsorbed complex. It's the path's largest rise from a minimum to a later saddle. The path itself starts 0.08 eV above the latter, and no barrier between those two was calculated.", "eV": {"r²SCAN+rVV10": 0.89, "HSE06-D3(BJ)": 0.91, "rev-vdW-DF2": 0.81, "RPBE": 0.97, "ωB97M-V on a cluster": null}, "agreement": "The slab's 3 methods with dispersion span 0.10 eV, or 11% of r²SCAN+rVV10's value.", "zero_point_term_to_add_eV": {"r²SCAN+rVV10": 0.05}}, {"quantity": "saddle's energy from the gas", "definition": "The energy of saddle 1 less that of the reactants apart. It's negative where the saddle lies below the gas's level.", "eV": {"r²SCAN+rVV10": 0.36, "HSE06-D3(BJ)": 0.31, "rev-vdW-DF2": 0.3, "RPBE": 1.4, "ωB97M-V on a cluster": 0.4}, "agreement": "The slab's 3 methods with dispersion agree on the sign, and span 0.06 eV, or 17% of r²SCAN+rVV10's value. RPBE, without dispersion, has the same sign as r²SCAN+rVV10."}, {"quantity": "reverse barrier", "definition": "The energy of saddle 1 less that of the path's end. It's the largest such rise on the way back from the path's end.", "eV": {"r²SCAN+rVV10": 1.22, "HSE06-D3(BJ)": 1.28, "rev-vdW-DF2": 1.16, "RPBE": 1.35, "ωB97M-V on a cluster": 1.34}, "agreement": "The slab's 3 methods with dispersion span 0.12 eV, or 10% of r²SCAN+rVV10's value.", "zero_point_term_to_add_eV": {"r²SCAN+rVV10": 0.01}}, {"quantity": "largest rise", "definition": "Each method's own largest rise from one state to a later one, between the reactants and the products, among the states that it calculated. In r²SCAN+rVV10 it's from the adsorbed complex to saddle 1.", "eV": {"r²SCAN+rVV10": 0.89, "HSE06-D3(BJ)": 0.91, "rev-vdW-DF2": 0.81, "RPBE": 1.4, "ωB97M-V on a cluster": null}, "agreement": "The slab's 3 methods with dispersion span 0.10 eV, or 11% of r²SCAN+rVV10's value.", "zero_point_term_to_add_eV": {"r²SCAN+rVV10": 0.05}}, {"quantity": "adsorption energy", "definition": "The energy of the adsorbed complex less that of the reactants apart. It's negative where the gas binds, before it reacts. Places near the reacting sites were searched, and DFT also began from the lowest pose of a separate search over the whole face.", "eV": {"r²SCAN+rVV10": -0.52, "HSE06-D3(BJ)": -0.6, "rev-vdW-DF2": -0.51, "RPBE": 0.43, "ωB97M-V on a cluster": null}, "agreement": "The slab's 3 methods with dispersion agree on the sign, and span 0.09 eV, or 17% of r²SCAN+rVV10's value. RPBE, without dispersion, has the opposite sign to r²SCAN+rVV10."}, {"quantity": "reaction energy", "definition": "The energy of the products apart less that of the reactants apart. It's negative where the step releases energy. The surface after was relaxed from this path's end, and may not be in its lowest form.", "eV": {"r²SCAN+rVV10": -0.29, "HSE06-D3(BJ)": -0.37, "rev-vdW-DF2": -0.28, "RPBE": -0.11, "ωB97M-V on a cluster": -0.36}, "agreement": "The slab's 3 methods with dispersion agree on the sign, and span 0.09 eV, or 31% of r²SCAN+rVV10's value. RPBE, without dispersion, has the same sign as r²SCAN+rVV10."}, {"quantity": "reaction energy to the lowest product found", "definition": "The same equation's energy, to the lowest product of a separate search over sites and conformers, which a learned potential proposed and DFT relaxed. No path to that product was calculated. This case's series take this value. Its route or site, before it relaxed: at an NH₂ bonded to one Si, with that group's own hydrogen. In it N86 is bonded to H88, Si89 and Si56; Si89 is bonded to H90, H91, H92 and N86.", "eV": {"r²SCAN+rVV10": -0.37, "HSE06-D3(BJ)": -0.44, "rev-vdW-DF2": -0.36, "RPBE": -0.19}, "agreement": "The slab's 3 methods with dispersion agree on the sign, and span 0.08 eV, or 22% of r²SCAN+rVV10's value. RPBE, without dispersion, has the same sign as r²SCAN+rVV10."}, {"quantity": "reaction energy before anything leaves", "definition": "The energy of the path's end less that of the reactants apart.", "eV": {"r²SCAN+rVV10": -0.86, "HSE06-D3(BJ)": -0.96, "rev-vdW-DF2": -0.86, "RPBE": 0.05, "ωB97M-V on a cluster": -0.94}, "agreement": "The slab's 3 methods with dispersion agree on the sign, and span 0.10 eV, or 12% of r²SCAN+rVV10's value. RPBE, without dispersion, has the opposite sign to r²SCAN+rVV10."}, {"quantity": "desorption energy of what leaves", "definition": "The energy of the products apart less that of the path's end. It includes the surface's relaxation afterwards, and no barrier to it was searched for.", "eV": {"r²SCAN+rVV10": 0.57, "HSE06-D3(BJ)": 0.6, "rev-vdW-DF2": 0.58, "RPBE": -0.17, "ωB97M-V on a cluster": 0.58}, "agreement": "The slab's 3 methods with dispersion agree on the sign, and span 0.03 eV, or 5% of r²SCAN+rVV10's value. RPBE, without dispersion, has the opposite sign to r²SCAN+rVV10."}], "rate_constants": {"about": "log₁₀ of rates in s⁻¹ over one saddle at one site, by harmonic transition-state theory. Each takes its method's energies, and r²SCAN+rVV10's quantum vibrations of the atoms that the zero-point terms cover, with those under 50 cm⁻¹ raised to that. The spread is that of the methods with dispersion. It isn't the whole error, since tunnelling, other paths, anharmonic motion and the other atoms' entropy are left out. None is given where a barrier is too low for the theory, or from a molecule that the method binds by under 3kT. They haven't been checked against measurements, and aren't rates of growth or etching.", "tables": [{"of": "From the adsorbed complex over saddle 1. The molecule can desorb instead, so this doesn't rank gases by how readily they react. ", "rates": [{"celsius": 100, "log10_per_second": {"r²SCAN+rVV10": -1.1, "HSE06-D3(BJ)": -1.5, "rev-vdW-DF2": -0.1, "RPBE": null}, "spread_in_decades": 1.4}, {"celsius": 200, "log10_per_second": {"r²SCAN+rVV10": 1.4, "HSE06-D3(BJ)": 1.1, "rev-vdW-DF2": 2.2, "RPBE": null}, "spread_in_decades": 1.1}, {"celsius": 300, "log10_per_second": {"r²SCAN+rVV10": 3.0, "HSE06-D3(BJ)": 2.8, "rev-vdW-DF2": 3.7, "RPBE": null}, "spread_in_decades": 0.9}, {"celsius": 400, "log10_per_second": {"r²SCAN+rVV10": 4.2, "HSE06-D3(BJ)": 4.0, "rev-vdW-DF2": 4.8, "RPBE": null}, "spread_in_decades": 0.8}]}, {"of": "Backwards from the path's end over saddle 1. The molecule can desorb instead, so this doesn't rank gases by how readily they react. ", "rates": [{"celsius": 100, "log10_per_second": {"r²SCAN+rVV10": -5.1, "HSE06-D3(BJ)": -5.9, "rev-vdW-DF2": -4.3, "RPBE": null, "ωB97M-V on a cluster": -6.7}, "spread_in_decades": 2.4}, {"celsius": 200, "log10_per_second": {"r²SCAN+rVV10": -1.7, "HSE06-D3(BJ)": -2.3, "rev-vdW-DF2": -1.0, "RPBE": null, "ωB97M-V on a cluster": -2.9}, "spread_in_decades": 1.9}, {"celsius": 300, "log10_per_second": {"r²SCAN+rVV10": 0.6, "HSE06-D3(BJ)": 0.1, "rev-vdW-DF2": 1.1, "RPBE": null, "ωB97M-V on a cluster": -0.5}, "spread_in_decades": 1.6}, {"celsius": 400, "log10_per_second": {"r²SCAN+rVV10": 2.1, "HSE06-D3(BJ)": 1.7, "rev-vdW-DF2": 2.6, "RPBE": null, "ωB97M-V on a cluster": 1.2}, "spread_in_decades": 1.4}]}]}, "notes": ["Where two minima follow each other on the path, the saddle between them wasn't located. They can differ in conformation or in bonding.", "ωB97M-V on a cluster gave no energy for the adsorbed complex. That calculation wasn't run.", "HSE06-D3(BJ)'s exact exchange is on VASP's coarser grid (PRECFOCK = Fast). "], "states": {"about": "All of these are r²SCAN+rVV10's, unless a key names another method. An atom's number is its place in the cell, and a bonded neighbour is any atom within about 1.3 times the sum of the covalent radii, which at a saddle can be a mere contact. Energies count from the surface before the step, with any arriving gas far away. An imaginary wavenumber is from DFT's curvature along a direction that the optimiser's model gave, so its size is roughly a lower limit. Stiff vibrations are the harmonic ones above 1300 cm⁻¹, of the atoms around the reacting bonds alone. A slab's gap and edges are those of the whole thin slab at its k-points, surface states and underside included, so they aren't the material's own. Those points omit Γ, so they can overstate even the slab's gap, and serve only to compare states. Where a molecule has no bound empty level, its LUMO is a state of its box. The dipole is the whole cell's, and is positive where its positive end is on top. Bader's charges are left out where their basins were doubtful, and on a slab with covalent bonds between like atoms, where their signs can mislead. Hirshfeld's are on another scale, and are usually several times smaller. ", "in_order": [{"state": "the surface before the step", "is": "a minimum", "lengths_Å": {"N86–H87": 1.01}, "stiff_vibrations_per_cm": [1567, 3480, 3567], "bonded_neighbours_Å": {"N86": "H88 1.01, H87 1.01, Si56 1.74", "H87": "N86 1.01"}, "hirshfeld_charges_e": {"N86": -0.3, "H87": 0.11}, "gap_eV": {"r²SCAN+rVV10": 1.52, "HSE06-D3(BJ)": 1.96}, "band_edges_from_the_vacuum_eV": {"r²SCAN+rVV10": {"highest_filled": -4.53, "lowest_empty": -3.01}, "HSE06-D3(BJ)": {"highest_filled": -4.82, "lowest_empty": -2.85}}, "dipole_e_Å": 0.43}, {"state": "the arriving gas", "is": "a molecule of SiC₆H₁₇N", "lengths_Å": {"Si89–N96": 1.72}, "stiff_vibrations_per_cm": [1367, 1401, 2144, 2209, 2221, 2992, 3025], "bonded_neighbours_Å": {"Si89": "H91 1.48, H92 1.48, H90 1.49, N96 1.72", "N96": "C94 1.47, C97 1.47, Si89 1.72"}, "hirshfeld_charges_e": {"Si89": 0.33, "N96": -0.18}, "homo_lumo_gap_eV": {"r²SCAN+rVV10": 4.94, "HSE06-D3(BJ)": 5.33}}, {"state": "the adsorbed complex", "is": "a minimum off the path, the lowest that was found with the gas whole, which may lie at another site", "energy_eV": -0.52, "lengths_Å": {"Si89–N96": 1.71, "Si89–H82": 2.76, "H91–H75": 2.21}, "bonded_neighbours_Å": {"H75": "N73 1.01", "H82": "Si54 1.49", "Si89": "H90 1.48, H91 1.49, H92 1.49, N96 1.71", "H91": "Si89 1.49", "N96": "C97 1.47, C94 1.47, Si89 1.71"}, "hirshfeld_charges_e": {"H75": 0.09, "H82": -0.07, "Si89": 0.32, "H91": -0.08, "N96": -0.18}, "gap_eV": {"r²SCAN+rVV10": 1.52, "HSE06-D3(BJ)": 1.97}, "dipole_e_Å": 0.55}, {"state": "the path's start", "is": "a minimum", "energy_eV": -0.44, "lengths_Å": {"H87–N96": 2.35, "Si89–N86": 3.41, "N86–H87": 1.02, "Si89–N96": 1.74}}, {"state": "saddle 1", "is": "a saddle", "energy_eV": 0.36, "lengths_Å": {"H87–N96": 1.06, "Si89–N86": 2.54, "N86–H87": 1.73, "Si89–N96": 1.98}, "angles_deg": {"N86–H87–N96": 143, "Si89–N96–H87": 88, "H87–N86–Si89": 59, "N96–Si89–N86": 71}, "bonded_neighbours_Å": {"N86": "H88 1.02, Si56 1.69", "H87": "N96 1.06", "Si89": "H91 1.48, H92 1.49, H90 1.50, N96 1.98, N73 2.11", "N96": "H87 1.06, C94 1.49, C97 1.50, Si89 1.98"}, "hirshfeld_charges_e": {"N86": -0.37, "H87": 0.07, "Si89": 0.27, "N96": -0.08}, "gap_eV": {"r²SCAN+rVV10": 1.4, "HSE06-D3(BJ)": 1.86}, "dipole_e_Å": 0.87, "other_bonds_since_the_reactants": "N73–Si89 formed"}, {"state": "intermediate 1", "is": "a minimum", "energy_eV": 0.03, "lengths_Å": {"H87–N96": 1.02, "Si89–N86": 1.87, "N86–H87": 2.4, "Si89–N96": 2.09}, "other_bonds_since_the_reactants": "N73–Si89 formed"}, {"state": "intermediate 2", "is": "a minimum", "energy_eV": 0.03, "lengths_Å": {"H87–N96": 1.02, "Si89–N86": 1.85, "N86–H87": 2.53, "Si89–N96": 2.12}, "other_bonds_since_the_reactants": "N73–Si89 formed"}, {"state": "saddle 2", "is": "a saddle", "energy_eV": 0.27, "lengths_Å": {"H87–N96": 1.02, "Si89–N86": 1.78, "N86–H87": 2.81, "Si89–N96": 3.04}, "angles_deg": {"N86–H87–N96": 106, "Si89–N96–H87": 84, "H87–N86–Si89": 82, "N96–Si89–N86": 79}, "bonded_neighbours_Å": {"N86": "H88 1.02, Si56 1.74, Si89 1.78", "H87": "N96 1.02", "Si89": "H90 1.50, H91 1.53, H92 1.58, N86 1.78, N73 1.99", "N96": "H87 1.02, C94 1.47, C97 1.47"}, "hirshfeld_charges_e": {"N86": -0.32, "H87": 0.08, "Si89": 0.28, "N96": -0.13}, "gap_eV": {"r²SCAN+rVV10": 1.58, "HSE06-D3(BJ)": 2.03}, "dipole_e_Å": 0.39, "other_bonds_since_the_reactants": "N73–Si89 formed"}, {"state": "intermediate 3", "is": "a minimum", "energy_eV": -0.62, "lengths_Å": {"H87–N96": 1.02, "Si89–N86": 1.72, "N86–H87": 2.94, "Si89–N96": 3.38}, "bonded_neighbours_Å": {"N86": "H88 1.02, Si89 1.72, Si56 1.73", "H87": "N96 1.02", "Si89": "H90 1.48, H91 1.49, H92 1.49, N86 1.72", "N96": "H87 1.02, C94 1.47, C97 1.47"}, "hirshfeld_charges_e": {"N86": -0.33, "H87": 0.09, "Si89": 0.33, "N96": -0.15}, "gap_eV": {"r²SCAN+rVV10": 1.55, "HSE06-D3(BJ)": 1.99}, "dipole_e_Å": 0.49}, {"state": "the path's end", "is": "a minimum", "energy_eV": -0.86, "lengths_Å": {"H87–N96": 1.02, "Si89–N86": 1.72, "N86–H87": 5.38, "Si89–N96": 5.45}, "bonded_neighbours_Å": {"N86": "H88 1.03, Si89 1.72, Si56 1.74", "H87": "N96 1.02", "Si89": "H92 1.49, H90 1.49, H91 1.49, N86 1.72", "N96": "H87 1.02, C97 1.47, C94 1.48"}, "hirshfeld_charges_e": {"N86": -0.32, "H87": 0.09, "Si89": 0.33, "N96": -0.13}, "gap_eV": {"r²SCAN+rVV10": 1.51, "HSE06-D3(BJ)": 1.95}, "dipole_e_Å": 0.58}, {"state": "the surface after the step", "is": "a minimum", "lengths_Å": {"Si89–N86": 1.72}, "stiff_vibrations_per_cm": [2179, 2198, 2205, 3387], "bonded_neighbours_Å": {"N86": "H88 1.02, Si89 1.72, Si56 1.73", "Si89": "H92 1.48, H90 1.49, H91 1.49, N86 1.72"}, "hirshfeld_charges_e": {"N86": -0.33, "Si89": 0.34}, "gap_eV": {"r²SCAN+rVV10": 1.53, "HSE06-D3(BJ)": 1.97}, "band_edges_from_the_vacuum_eV": {"r²SCAN+rVV10": {"highest_filled": -4.6, "lowest_empty": -3.07}, "HSE06-D3(BJ)": {"highest_filled": -4.91, "lowest_empty": -2.94}}, "dipole_e_Å": 0.4}, {"state": "the leaving gas", "is": "a molecule of C₆H₁₅N", "lengths_Å": {"H87–N96": 1.02}, "stiff_vibrations_per_cm": [1303, 1331, 1339, 1484, 2897, 3005, 3440], "bonded_neighbours_Å": {"H87": "N96 1.02", "N96": "H87 1.02, C97 1.46, C94 1.47"}, "hirshfeld_charges_e": {"H87": 0.09, "N96": -0.16}, "homo_lumo_gap_eV": {"r²SCAN+rVV10": 5.01, "HSE06-D3(BJ)": 5.45}}]}, "structures": {"about": "Positions in Å of the reacting groups and the atoms that hold them, with the vacuum along +z. The slab is periodic in its plane, so two bonded atoms may be printed a cell apart. The minima and saddles are r²SCAN+rVV10's.", "the path's start": "Si56 0.46 2.15 15.00; N73 2.92 5.53 16.59; N86 -0.18 2.29 16.61; H87 0.44 2.19 17.41; H88 -0.85 3.02 16.79; Si89 2.45 3.37 18.49; H90 3.72 3.90 19.06; H91 1.40 4.40 18.56; H92 2.73 2.84 17.13; C93 1.42 -0.43 18.92; C94 2.44 0.69 19.15; C95 3.41 0.34 20.28; N96 1.79 2.00 19.33; C97 0.93 2.14 20.52; C98 1.50 3.14 21.53; C99 -0.50 2.49 20.13; H100 0.80 -0.60 19.81; H101 0.76 -0.18 18.08; H102 1.92 -1.37 18.69; H103 3.03 0.78 18.23; H104 2.88 0.22 21.24; H105 4.16 1.12 20.40; H106 3.91 -0.61 20.07; H107 0.91 1.16 21.01; H108 1.52 4.15 21.10; H109 2.51 2.88 21.81; H110 0.88 3.18 22.43; H111 -0.92 1.73 19.46; H112 -1.14 2.55 21.02; H113 -0.55 3.46 19.62", "saddle 1": "Si56 0.47 2.24 15.07; N73 2.65 5.36 16.54; N86 0.12 2.71 16.66; H87 0.68 2.14 18.20; H88 -0.71 3.29 16.73; Si89 2.05 3.84 17.87; H90 3.15 4.26 18.81; H91 0.90 4.72 18.20; H92 2.70 2.88 16.94; C93 1.50 -0.12 19.15; C94 2.28 1.19 19.10; C95 3.26 1.32 20.26; N96 1.36 2.35 18.98; C97 0.57 2.66 20.22; C98 1.17 3.79 21.05; C99 -0.88 2.95 19.86; H100 0.91 -0.21 20.07; H101 0.82 -0.20 18.30; H102 2.19 -0.97 19.12; H103 2.85 1.19 18.17; H104 2.76 1.28 21.23; H105 3.82 2.26 20.19; H106 3.97 0.49 20.22; H107 0.58 1.75 20.83; H108 1.10 4.74 20.52; H109 2.22 3.62 21.29; H110 0.61 3.88 21.98; H111 -1.32 2.12 19.30; H112 -1.46 3.11 20.77; H113 -0.95 3.85 19.24", "saddle 2": "Si56 0.56 2.25 15.01; N73 2.51 5.26 16.51; N86 0.35 2.88 16.61; H87 1.29 0.63 18.00; H88 -0.57 3.19 16.91; Si89 1.75 3.64 17.40; H90 2.80 3.42 18.45; H91 0.86 4.55 18.24; H92 2.62 2.84 16.34; C93 3.08 -1.08 19.03; C94 3.01 0.46 19.06; C95 3.68 1.01 20.31; N96 1.66 0.98 18.88; C97 0.68 0.75 19.95; C98 0.54 1.99 20.83; C99 -0.67 0.41 19.32; H100 2.53 -1.51 19.87; H101 2.64 -1.47 18.11; H102 4.11 -1.42 19.11; H103 3.58 0.83 18.20; H104 3.18 0.64 21.22; H105 3.65 2.10 20.32; H106 4.72 0.68 20.36; H107 0.98 -0.10 20.58; H108 0.18 2.83 20.23; H109 1.49 2.27 21.28; H110 -0.18 1.80 21.64; H111 -0.60 -0.51 18.72; H112 -1.44 0.28 20.07; H113 -0.96 1.24 18.66", "the path's end": "Si56 0.44 2.20 14.96; N73 2.84 5.34 16.62; N86 -0.26 2.51 16.53; H87 -1.11 -2.59 18.01; H88 -0.93 1.78 16.77; Si89 -0.23 3.83 17.62; H90 -1.52 3.85 18.36; H91 -0.11 5.12 16.87; H92 0.86 3.79 18.62; C93 1.18 -1.84 19.09; C94 -0.03 -1.01 18.65; C95 -0.17 0.26 19.48; N96 -1.28 -1.78 18.60; C97 -1.85 -2.25 19.88; C98 -3.01 -1.36 20.31; C99 -2.30 -3.69 19.73; H100 1.07 -2.19 20.12; H101 1.30 -2.72 18.45; H102 2.10 -1.25 19.04; H103 0.15 -0.70 17.61; H104 -0.30 0.03 20.54; H105 -1.02 0.85 19.14; H106 0.73 0.87 19.38; H107 -1.08 -2.21 20.67; H108 -3.82 -1.42 19.56; H109 -2.72 -0.31 20.38; H110 -3.42 -1.67 21.27; H111 -1.46 -4.35 19.50; H112 -2.79 -4.06 20.64; H113 -3.02 -3.78 18.91"}, "run_times": ["search for the step's paths with the learned potential PET-MAD and D3(BJ) (113 atoms): 3,547 s on 16 vCPUs (AMD EPYC).", "first guesses at the step's saddles with the learned potential PET-MAD and D3(BJ) (113 atoms): 558 s on 16 vCPUs (AMD EPYC).", "searches for saddles and their ends with a learned potential, and not DFT, 3 runs (113 atoms): 13 to 147 s each on one shared H100.", "relaxations with a learned potential, and not DFT, 2 runs (91 to 113 atoms): 22 to 26 s each on one shared H100.", "checks of the proposed structures with the learned potential PET-MAD and D3(BJ), 2 runs (113 atoms): 102 to 217 s each on 8 vCPUs (AMD EPYC).", "search for the lowest product with the learned potential PET-MAD and D3(BJ) (113 atoms): 407 s on 16 vCPUs (AMD EPYC).", "single points of a molecule or a capped cluster in HSE06-D3(BJ), ωB97M-V, r²SCAN+rVV10, in a triple-zeta basis, in PySCF, 4 runs (15 to 25 atoms): 75 to 193 s each on 8 vCPUs (AMD EPYC, Intel Xeon).", "single points of a molecule or a capped cluster in HSE06-D3(BJ), ωB97M-V, r²SCAN+rVV10, in a triple-zeta basis, in PySCF, 4 runs (40 atoms): 324 to 383 s each on 16 vCPUs (AMD EPYC, Intel Xeon)."]}